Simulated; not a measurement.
{"formula": "CuGaSiSe4", "space_group": "I-4", "property": "relaxed structure and formation energy", "method": {"name": "r²SCAN", "program": "dft", "known_error": "On compounds other than oxides and halides in our tests, it missed measured formation enthalpies by 0.06 eV per atom and volumes by 1.6% on average. Its competing phases and elements may have used one too. Put on one zero, their energies agreed within 0.13 meV per atom in nine of ten, but about one magnetic run in fifty ended in another state."}, "notes": ["A learned potential took the relaxation's first steps, and DFT finished it. No distortion of lower symmetry was looked for, except any that an order of spins or orbitals brings, so the crystal may be unstable against one.", "The hull is built from a list of measured and predicted phases of these elements, in the same method. Most of those were relaxed by a learned potential and then loosely by DFT, which in a few left the potential's cell as it was.", "In our tests the cohesive energies of 22 transition metals missed by 0.4 eV per atom on average, and a compound carries its elements' errors in proportion.", "Our list of phases has no other structure of this formula, so none was compared.", "r²SCAN puts Cu's and Ag's filled d levels too high, so such a compound's gap is typically 0.6 to 1.1 eV too narrow, and can close."], "values": {"formation_energy_eV_per_atom": -0.545, "energy_above_hull_meV_per_atom": 8, "cohesive_energy_eV_per_atom": 3.62, "band_gap_eV": 1.88, "gap_is_direct": true, "least_direct_gap_eV": 1.88, "density_g_per_cm3": 4.86, "volume_Å3_per_atom": 23.27, "magnetic_order": "none", "dimensions_of_bonding": 3, "is_polar": false, "nearest_neighbours_Å": {"Si–Se": 2.29, "Cu–Se": 2.42, "Ga–Se": 2.43}, "neighbours": {"Cu": "4 Se at 2.42 Å [CuSe₄ tetrahedron]", "Ga": "4 Se at 2.43 Å [GaSe₄ tetrahedron]", "Si": "4 Se at 2.29 Å [SiSe₄ tetrahedron, angles 106 to 118°]", "Se": "1 Si at 2.29 Å, 1 Cu at 2.42 Å and 1 Ga at 2.43 Å"}, "shortest_distances_of_other_pairs_Å": {"Cu–Si": 3.81, "Ga–Si": 3.81, "Cu–Ga": 3.98}, "lowest_mixture_of_other_formulas": [{"formula": "CuGaSe2", "space_group": "I-42d", "share_of_atoms": 0.571, "formation_energy_eV_per_atom": -0.575, "structure_is_from": "the Materials Project"}, {"formula": "SiSe2", "space_group": "P2_1/c", "share_of_atoms": 0.429, "formation_energy_eV_per_atom": -0.526, "structure_is_by_analogy": true}], "energy_above_that_mixture_meV_per_atom": 8}, "measured": ["Measured on CuGaSiSe4 (tetragonal): density 4.71 g/cm³ (calculated from X-ray cell).", "Measured on CuGaSiSe4 (tetragonal): density 4.74 g/cm³."], "structure": {"cell": {"a": 5.63, "c": 10.279}, "sites": [["Cu", "2a", 0, 0, 0], ["Ga", "2b", 0, 0, 0.5], ["Si", "2c", 0, 0.5, 0.25], ["Se", "8g", 0.2454, 0.2527, 0.1344]], "relaxed_in": "r²SCAN", "before_relaxation": {"source": "a calculated one, made by putting other elements into a structure from the Materials Project or the Crystallography Open Database and relaxing it with the learned potential PET-OMat", "space_group": "I-4", "cell": {"a": 5.697, "c": 10.368}, "sites": [["Cu", "2a", 0, 0, 0], ["Ga", "2b", 0, 0, 0.5], ["Si", "2c", 0, 0.5, 0.25], ["Se", "8g", 0.2447, 0.2515, 0.135]]}}, "notes_on_the_results": {"notes": ["Through its 4 Se, Cu shares corners with 4 Ga and 4 Si. Through its 4 Se, Ga shares corners with 4 Cu and 4 Si. Through its 4 Se, Si shares corners with 4 Cu and 4 Ga.", "The formation energy is relative to fcc Cu, α-Ga, diamond Si and trigonal Se.", "The SiSe₂ in the mixture lies 9 meV per atom below a measured form, which is in space group Ibam (COD 2107125).", "No moments survive from a start with parallel spins.", "The band gap is direct, at Γ."]}, "run_times": {"relaxation_and_ground_state": ["The learned potential PET-MAD, first guess at the structure, which DFT may not use (7 atoms): 8 s on 4 vCPUs (AMD EPYC).", "r²SCAN single point, 2 runs (7 atoms): 10 s (4×4×4 k-mesh, spin-polarised) and 17 s (245 k-points) on 4 vCPUs (AMD EPYC).", "r²SCAN relaxation (7 atoms, 4×4×4 k-mesh, 4 steps): 14 s on 4 vCPUs (AMD EPYC).", "r²SCAN single point with band energies, 2 runs (7 atoms, 4×4×4 k-mesh): 10 s (bands at 3 k-points) and 21 s (bands at 80 k-points) on 4 vCPUs (AMD EPYC).", "Together these used 5.3 vCPU-minutes."]}}